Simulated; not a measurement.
{"material": "amorphous Al₅₀Hf₂₅La₂₀Si₅ oxide", "family": "amorphous high-κ oxides", "design": {"base": "Al", "second": "Hf", "second_percent": 25, "third": "La", "third_percent": 20, "fourth": "Si", "fourth_percent": 5, "nitrogen": 0}, "nominal_atomic_percent": {"Al": 18.87, "Hf": 9.43, "La": 7.55, "O": 62.26, "Si": 1.89}, "method": "One cell of this glass, which learned potentials quenched from the melt and DFT then relaxed. One cell's values scatter about the glass's. Springs kept the hot anions from pairing. So fast a quench leaves more disorder than a real glass has, and the composition may really crystallise or unmix. VASP then calculated the cells in r²SCAN+rVV10 at one k-point, without spin. A cell counts as relaxed if no force is over 0.15 eV/Å. A learned potential proposes how the ions follow a strain or a field, and directions in which it slides are pinned. That can leave one cell's modulus a fifth too high. The moduli are Voigt's averages, an upper bound. Neighbours are counted within 1.32 times the cation's usual distance to its three nearest anions, and their means are over the cations. The mean bond length averages each kind of bond's median. The formation energy is from the elements' crystals and molecules, whose runs had their own cutoff and k-meshes, with no correction. The electrons' responses are plain r²SCAN's. The spectrum is of independent electrons on a finer mesh, with the empty bands raised by HSE06's shift. Tauc's line is fitted where α is 30,000 to 200,000 per cm, and no gap is given where it ends well below the cells' lowest transitions. The index is at 633 nm, from ε∞ in a finite field, with that spectrum's dispersion.", "check_against_measurements": {"summary": "Against measurements on dense films and bulk glasses of oxides and oxynitrides, this method's mean error, and its root-mean-square error in a change, were: density 1% low and 5% (45 cases); Young's modulus 18% low and 21% (29 cases); index 1% high and 3% (34 cases); dielectric constant κ 3% low and 37% (76 cases); Tauc gap 13% low and 23% (31 cases, and 1 with no value). Over amorphous materials of all sorts, they were 1% high and 2% for 50 bond lengths, and 1% high and 13% for 53 coordination numbers. No formation energy or thermal conductivity was compared.", "properties": {"density": {"bar": "met", "least_change_taken_as_resolved": "12%"}, "Young's modulus": {"bar": "missed, with an error in a change of 21% (23% among films), against a bar of 11% and 64% for predicting no change", "least_change_taken_as_resolved": "26%"}, "refractive index": {"bar": "missed, with an error in a change of 4.1% among films, against a bar of 3.5% and 19% for predicting no change", "least_change_taken_as_resolved": "7%"}, "dielectric constant κ": {"bar": "missed, with an error in a change of 37% (45% among films), against a bar of 15% and 90% for predicting no change", "least_change_taken_as_resolved": "57%"}, "Tauc gap": {"bar": "missed, with an error in a change of 23%, against a bar of 9% and 39% for predicting no change", "least_change_taken_as_resolved": "26%"}, "mean bond length": {"bar": "missed, with an error in a change of 2.7% among films, against a bar of 2% and 22% for predicting no change", "least_change_taken_as_resolved": "4%"}, "mean coordination number": {"bar": "missed, with an error in a change of 13% (15% among films), against a bar of 10% and 69% for predicting no change", "least_change_taken_as_resolved": "17%"}}}, "atoms_in_the_cell": {"Al": 19, "Hf": 9, "La": 7, "O": 61, "Si": 2}, "density_g_per_cm3": 5.271, "youngs_modulus_gpa": 112.498, "mean_coordination": 5.324, "mean_bond_length_angstrom": 2.043, "formation_energy_ev_per_atom": -3.426, "bulk_modulus_gpa": 92.048, "shear_modulus_gpa": 43.392, "failures": [], "structure_from_the_learned_potential": {"cubic_cell_side_angstrom": 10.925, "positions_angstrom": {"Al": [[1.413, 6.049, 6.51], [4.491, 8.175, 2.186], [6.857, 4.392, 2.899], [8.755, 0.826, 0.722], [5.399, 3.619, 7.739], [2.072, 7.635, 0.166], [5.196, 8.098, 10.352], [8.581, 10.69, 6.564], [8.038, 6.694, 6.242], [6.921, 5.828, 9.155], [5.803, 1.796, 1.914], [7.903, 2.878, 9.338], [2.594, 3.192, 6.61], [9.733, 8.702, 1.525], [0.437, 1.434, 2.255], [7.349, 6.861, 1.226], [0.621, 10.105, 0.121], [7.84, 3.365, 5.903], [5.954, 8.883, 7.099]], "Hf": [[3.495, 10.66, 0.632], [8.44, 1.323, 3.771], [4.903, 3.114, 4.642], [3.625, 2.437, 9.876], [0.17, 1.622, 8.835], [1.957, 5.091, 9.553], [1.317, 6.978, 3.061], [0.262, 0.971, 5.685], [9.587, 4.899, 8.367]], "La": [[4.41, 6.549, 5.441], [10.012, 4.571, 0.919], [4.121, 5.181, 1.661], [10.234, 4.771, 4.584], [2.57, 9.304, 7.942], [6.1, 0.154, 9.303], [3.582, 10.81, 4.61]], "O": [[3.682, 0.419, 9.469], [5.131, 1.438, 3.482], [0.588, 8.487, 4.103], [8.069, 5.089, 5.544], [7.336, 3.075, 3.948], [5.665, 5.286, 8.109], [2.158, 7.037, 9.429], [10.573, 6.004, 2.686], [7.938, 5.362, 1.997], [9.905, 9.937, 5.642], [1.908, 1.304, 3.477], [6.05, 7.465, 2.213], [0.591, 8.447, 1.112], [1.954, 4.73, 7.607], [9.819, 0.848, 7.294], [1.451, 0.454, 1.075], [9.191, 9.075, 3.145], [6.07, 2.607, 9.1], [3.914, 7.566, 0.563], [3.283, 3.656, 3.266], [9.82, 3.013, 9.496], [0.745, 3.278, 2.556], [10.395, 0.799, 3.672], [7.639, 0.404, 5.224], [10.898, 5.357, 9.835], [3.444, 7.179, 3.223], [9.364, 2.573, 5.226], [9.29, 7.449, 5.274], [3.845, 4.427, 5.899], [1.455, 5.874, 4.727], [1.215, 2.062, 7.247], [2.3, 9.363, 10.56], [3.79, 2.923, 7.994], [1.678, 10.605, 6.069], [10.637, 5.601, 6.827], [1.867, 6.076, 1.099], [4.547, 1.503, 0.679], [0.458, 10.696, 9.393], [5.507, 5.02, 3.828], [7.985, 4.62, 9.945], [8.305, 3.429, 7.636], [1.665, 2.78, 9.866], [1.269, 3.191, 5.133], [5.957, 3.519, 1.66], [3.664, 4.405, 10.455], [2.488, 7.396, 6.682], [6.144, 2.974, 6.269], [5.169, 8.567, 8.677], [5.337, 9.726, 0.135], [6.391, 6.798, 10.549], [9.765, 10.291, 0.678], [6.507, 7.533, 6.159], [3.538, 1.962, 5.575], [7.315, 9.957, 7.547], [7.409, 0.939, 1.924], [8.809, 7.546, 0.696], [3.851, 9.781, 2.397], [9.838, 2.02, 1.394], [8.237, 6.426, 8.047], [8.012, 1.242, 10.129], [4.514, 9.506, 6.329]], "Si": [[9.956, 8.728, 4.528], [1.918, 2.925, 3.657]]}}, "structure_relaxed_by_dft": {"cubic_cell_side_angstrom": 10.911, "positions_angstrom": {"Al": [[1.381, 6.059, 6.511], [4.49, 8.184, 2.188], [6.891, 4.388, 2.927], [8.735, 0.832, 0.71], [5.269, 3.659, 7.59], [2.063, 7.61, 0.163], [5.175, 8.076, 10.34], [8.566, 10.672, 6.593], [8.022, 6.67, 6.226], [6.876, 5.823, 9.115], [5.82, 1.774, 1.916], [7.827, 2.88, 9.318], [2.57, 3.169, 6.594], [9.711, 8.714, 1.527], [0.473, 1.432, 2.252], [7.345, 6.832, 1.209], [0.618, 10.077, 0.096], [7.851, 3.314, 5.898], [5.938, 8.862, 7.083]], "Hf": [[3.465, 10.674, 0.624], [8.481, 1.28, 3.75], [4.932, 3.084, 4.604], [3.713, 2.465, 9.867], [0.196, 1.644, 8.879], [1.965, 5.057, 9.521], [1.331, 6.964, 3.059], [0.209, 0.996, 5.736], [9.548, 4.877, 8.374]], "La": [[4.401, 6.516, 5.478], [10.047, 4.532, 0.925], [4.173, 5.217, 1.655], [10.222, 4.769, 4.575], [2.54, 9.31, 7.946], [6.062, 0.136, 9.279], [3.544, 10.79, 4.602]], "O": [[3.665, 0.428, 9.474], [5.131, 1.402, 3.472], [0.569, 8.481, 4.071], [8.061, 5.052, 5.543], [7.376, 3.036, 3.934], [5.632, 5.295, 8.051], [2.136, 7.017, 9.413], [10.558, 6.008, 2.694], [7.958, 5.336, 1.98], [9.884, 9.925, 5.657], [2.008, 1.357, 3.342], [6.026, 7.415, 2.191], [0.579, 8.438, 1.107], [1.969, 4.732, 7.565], [9.791, 0.837, 7.347], [1.429, 0.458, 1.033], [9.163, 9.13, 3.141], [5.977, 2.642, 9.06], [3.897, 7.554, 0.576], [3.293, 3.747, 3.299], [9.786, 2.998, 9.529], [0.732, 3.309, 2.554], [10.463, 0.801, 3.693], [7.666, 0.416, 5.233], [10.89, 5.321, 9.816], [3.454, 7.195, 3.248], [9.391, 2.542, 5.227], [9.262, 7.438, 5.246], [3.986, 4.356, 6.023], [1.466, 5.861, 4.734], [1.16, 2.116, 7.251], [2.302, 9.337, 10.552], [3.729, 2.851, 7.967], [1.665, 10.633, 6.076], [10.604, 5.601, 6.836], [1.864, 6.07, 1.123], [4.588, 1.489, 0.667], [0.492, 10.672, 9.353], [5.545, 5.009, 3.871], [7.936, 4.617, 9.91], [8.308, 3.386, 7.628], [1.692, 2.8, 9.872], [1.282, 3.187, 5.112], [5.947, 3.51, 1.713], [3.685, 4.429, 10.439], [2.459, 7.4, 6.676], [6.161, 2.911, 6.241], [5.156, 8.537, 8.661], [5.312, 9.703, 0.127], [6.363, 6.769, 10.533], [9.753, 10.289, 0.649], [6.491, 7.519, 6.13], [3.513, 1.973, 5.526], [7.29, 9.93, 7.546], [7.413, 0.919, 1.929], [8.775, 7.579, 0.683], [3.839, 9.784, 2.386], [9.822, 2.0, 1.432], [8.207, 6.415, 8.027], [7.932, 1.269, 10.138], [4.502, 9.508, 6.327]], "Si": [[9.928, 8.733, 4.521], [1.938, 2.955, 3.63]]}}, "run_times": ["melt and quench on the learned potential PET-MAD-S 1.6 (with VASP's single points, to correct its pressure), 6 runs (98 to 103 atoms): 7,025 to 8,636 s each on 4 vCPUs (AMD EPYC).", "r²SCAN+rVV10 relaxation in VASP, 6 runs (98 to 103 atoms): 303 to 943 s each on 16 vCPUs (AMD EPYC, Intel Xeon).", "r²SCAN response to a field in VASP, 4 runs (98 to 101 atoms): 1,638 to 3,107 s each on 16 vCPUs (AMD EPYC).", "r²SCAN+rVV10 force constants in VASP, 4 runs (98 to 101 atoms): 673 to 964 s each on 16 vCPUs (AMD EPYC).", "r²SCAN+rVV10 elastic constants in VASP, 6 runs (98 to 103 atoms): 1,077 to 3,898 s each on 16 vCPUs (AMD EPYC, Intel Xeon).", "HSE06 levels in VASP, 4 runs (98 to 101 atoms): 144 to 383 s each on 16 vCPUs (AMD EPYC, Intel Xeon).", "r²SCAN optical spectrum in VASP, 4 runs (98 to 101 atoms): 629 to 1,798 s each on 16 vCPUs (AMD EPYC, Intel Xeon)."]}